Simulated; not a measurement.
{"formula": "Lu(IO3)3", "space_group": "P2_1/c", "property": "band gap", "method": {"name": "HSE06, without phonons or spin–orbit coupling, but for the values that name the coupling", "program": "dft", "known_error": "In our tests on crystals other than halides to which it gave 4 to 6 eV, HSE06 missed 14 measured band gaps by 0.4 eV on average, nearly always too narrow, and 28 edges of absorption by as much, either way."}, "notes": ["HSE06's band edges were sought on its k-mesh, at points where the ground state's bands lie at or near their edges, and where its own levels pointed to a narrower gap. So a place that symmetry doesn't fix is usually taken from those bands, and is only rough.", "The change that spin–orbit coupling makes to the gap is from HSE06 made self-consistent with it.", "HSE06's band edges weren't searched for again with the coupling, so its gap with that may really be narrower.", "Coordinates of k are in the reciprocal axes of the conventional cell."], "caution": "The crystal's structure or ground state is in some doubt; see the notes after the results.", "structure": {"cell": {"a": 8.665, "b": 6.14, "c": 16.373, "beta": 114.81}, "sites": [["Lu", "4e", 0.1501, 0.2296, 0.1099], ["I", "4e", 0.0742, 0.206, 0.3581], ["I", "4e", 0.3497, 0.6536, 0.5185], ["I", "4e", 0.4155, 0.5885, 0.801], ["O", "4e", 0.0665, 0.0282, 0.6855], ["O", "4e", 0.0916, 0.585, 0.6698], ["O", "4e", 0.1204, 0.6689, 0.4773], ["O", "4e", 0.1236, 0.1566, 0.4744], ["O", "4e", 0.3459, 0.1838, 0.2577], ["O", "4e", 0.3422, 0.5755, 0.8896], ["O", "4e", 0.346, 0.0502, 0.9359], ["O", "4e", 0.3622, 0.0124, 0.6365], ["O", "4e", 0.3715, 0.0262, 0.1117]], "relaxed_in": "r²SCAN", "starting_structure": "a calculated one from the Materials Project"}, "values": {"band_gap_eV": 5.18, "gap_type": "indirect, but nearly direct", "valence_top_at": "near k = (0.33, 0.33, −0.67)", "conduction_bottom_at": "Γ", "least_direct_gap_eV": 5.19, "least_direct_gap_at": "Γ", "band_gap_with_spin_orbit_eV": 5.06, "least_direct_gap_with_spin_orbit_eV": 5.07}, "ground_state": {"method": "r²SCAN", "program": "dft", "energy_above_hull_meV_per_atom": 0, "band_gap_eV": 4.17, "band_gap_with_spin_orbit_eV": 4.04, "magnetic_order": "none"}, "notes_on_the_results": {"notes": ["The remaining notes are on the crystal's structure and ground state.", "The ground state's band edges weren't searched for again with spin–orbit coupling, so its gap with that may be too wide."]}, "run_times": {"this_property": ["HSE06 single point with band energies, 2 runs (52 atoms): 28 s (6 k-points, bands at 1 k-point) and 67 s (9 k-points, bands at 10 k-points) on 32 vCPUs (AMD EPYC).", "HSE06+SOC single point with band energies (52 atoms, 6 k-points, bands at 1 k-point): 4.2 min on 32 vCPUs (AMD EPYC).", "Together these used 3.1 vCPU-hours."]}}